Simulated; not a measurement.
{"material": "amorphous Sb₃₄Te₃₉Se₂₇", "family": "infrared chalcogenide glasses", "design": {"base": "Sb", "second": "Se", "second_percent": 27, "third": "Te", "third_percent": 39, "fourth": null, "fourth_percent": 0}, "nominal_atomic_percent": {"Sb": 34.0, "Se": 27.0, "Te": 39.0}, "method": "One cell of this glass, which learned potentials quenched from the melt and DFT then relaxed. One cell's values scatter about the glass's. The melts were cooled under a load, which was chosen to bring six trial glasses near their measured densities. So fast a quench leaves more disorder than a real glass has, and the composition may really crystallise or unmix. VASP then calculated the cells in r²SCAN+rVV10 at one k-point, without spin. A cell counts as relaxed if no force is over 0.15 eV/Å. A learned potential proposes how the ions follow a strain or a field, and directions in which it slides are pinned. That can leave one cell's modulus a fifth too high. The moduli are Voigt's averages, an upper bound. Neighbours are counted within 0.4 Å of the sum of their covalent radii but not across four-membered rings, and their means are over the atoms. The mean bond length averages each kind of bond's median. The formation energy is from the elements' crystals and molecules, whose runs had their own cutoff and k-meshes, with no correction. The electrons' responses are plain r²SCAN's. The spectrum is of independent electrons on a finer mesh, with the empty bands raised by HSE06's shift. Tauc's line is fitted where α is 100,000 to 400,000 per cm. The index is at 1550 nm, from that spectrum alone. The index leaves out the defects' absorption, below the Tauc gap or under 0.25 eV in r²SCAN. A nearly gapless cell's index can be a fifth from the others'.", "check_against_measurements": {"summary": "Against measurements on chalcogenide films and glasses, this method's mean error, and its root-mean-square error in a change, were: density 3% low and 4% (32 cases, and 1 with no value); Young's modulus 14% low and 20% (32 cases); index 7% high and 11% (18 cases); dielectric constant κ 4% high and 24% (8 cases, and 2 with no value); Tauc gap 22% low and 29% (27 cases). Over amorphous materials of all sorts, they were 1% high and 2% for 50 bond lengths, and 1% high and 13% for 53 coordination numbers. Between like materials the Tauc gap did no better than predicting no change. There were too few cases to judge dielectric constant κ. No formation energy or thermal conductivity was compared.", "properties": {"density": {"bar": "met", "least_change_taken_as_resolved": "10%"}, "Young's modulus": {"bar": "missed, with an error in a change of 20%, against a bar of 13% and 44% for predicting no change", "least_change_taken_as_resolved": "22%"}, "refractive index": {"bar": "missed, with an error in a change of 11%, against a bar of 3.5% and 22% for predicting no change", "least_change_taken_as_resolved": "13%"}, "mean bond length": {"bar": "missed, with an error in a change of 2.7% among films, against a bar of 2% and 22% for predicting no change", "least_change_taken_as_resolved": "4%"}, "mean coordination number": {"bar": "missed, with an error in a change of 13% (15% among films), against a bar of 10% and 69% for predicting no change", "least_change_taken_as_resolved": "17%"}}, "failed": {"Tauc gap, between like materials": "an error in a change of 29%, against a bar of 9% and 24% for predicting no change"}}, "atoms_in_the_cell": {"Sb": 34, "Se": 27, "Te": 39}, "density_g_per_cm3": 5.689, "youngs_modulus_gpa": 22.784, "mean_coordination": 2.54, "mean_bond_length_angstrom": 2.795, "formation_energy_ev_per_atom": -0.074, "bulk_modulus_gpa": 18.408, "shear_modulus_gpa": 8.806, "failures": [], "structure_from_the_learned_potential": {"cubic_cell_side_angstrom": 14.733, "positions_angstrom": {"Sb": [[6.549, 9.745, 12.302], [11.368, 13.283, 13.8], [6.459, 6.15, 0.183], [5.644, 6.436, 3.897], [13.333, 7.142, 3.598], [5.744, 14.214, 3.815], [6.347, 3.842, 11.421], [9.524, 4.743, 10.671], [1.592, 5.011, 4.528], [3.926, 6.204, 7.822], [5.217, 2.863, 5.148], [8.149, 11.379, 5.019], [6.106, 9.983, 1.818], [13.715, 10.254, 12.145], [4.136, 9.958, 6.603], [1.255, 12.354, 4.855], [11.956, 9.951, 0.987], [3.062, 12.688, 0.951], [2.278, 1.325, 2.383], [14.39, 3.426, 10.012], [5.748, 1.595, 8.205], [3.723, 14.142, 8.094], [11.54, 5.238, 7.637], [1.576, 8.537, 9.842], [0.626, 1.413, 6.473], [7.658, 12.464, 9.333], [13.122, 9.012, 7.198], [2.084, 9.102, 2.865], [11.265, 1.638, 5.338], [10.649, 1.987, 0.775], [3.143, 9.423, 13.464], [9.833, 9.142, 9.409], [12.203, 13.147, 3.197], [6.91, 2.633, 0.626]], "Se": [[11.866, 5.752, 10.269], [8.253, 4.401, 13.933], [13.158, 2.849, 7.87], [6.535, 4.907, 5.95], [7.608, 12.722, 2.771], [4.455, 7.949, 1.486], [13.672, 12.113, 14.069], [1.436, 10.271, 0.542], [10.661, 7.901, 7.095], [9.204, 4.197, 8.16], [14.179, 6.256, 5.831], [10.303, 0.212, 3.355], [7.317, 9.057, 4.254], [12.619, 0.323, 0.523], [13.547, 8.411, 9.665], [5.205, 11.296, 14.136], [7.81, 10.106, 8.106], [3.176, 7.525, 5.612], [1.556, 6.116, 8.872], [4.521, 3.444, 9.578], [4.718, 0.192, 1.394], [14.545, 10.226, 3.777], [7.692, 5.651, 2.449], [0.961, 13.766, 2.232], [10.235, 11.913, 1.033], [7.316, 1.596, 4.012], [2.816, 0.062, 5.564]], "Te": [[7.958, 8.564, 14.513], [11.337, 6.458, 0.533], [1.75, 1.455, 9.861], [9.061, 0.548, 6.757], [14.593, 14.034, 9.849], [13.301, 1.237, 11.62], [10.933, 14.539, 8.628], [7.304, 0.877, 10.537], [4.887, 6.352, 11.921], [10.38, 1.209, 10.96], [5.88, 12.823, 6.793], [4.828, 14.535, 12.082], [3.926, 11.348, 3.631], [11.011, 10.921, 4.687], [0.967, 7.439, 12.518], [7.96, 7.138, 10.461], [2.58, 5.201, 13.03], [4.621, 8.741, 9.193], [2.573, 3.625, 6.822], [0.759, 6.548, 1.852], [11.277, 8.852, 13.203], [8.812, 11.337, 11.819], [8.504, 0.523, 14.27], [4.97, 12.146, 10.35], [1.718, 11.096, 7.52], [10.16, 4.224, 4.707], [13.528, 13.779, 5.751], [12.077, 4.554, 2.629], [1.341, 1.929, 14.472], [1.955, 11.26, 11.622], [12.198, 12.087, 10.595], [11.785, 3.457, 13.233], [14.635, 2.604, 3.949], [11.604, 11.39, 7.844], [10.12, 8.184, 2.374], [4.775, 2.597, 13.43], [2.101, 14.109, 13.221], [14.001, 4.485, 14.717], [4.065, 4.187, 2.768]]}}, "structure_relaxed_by_dft": {"cubic_cell_side_angstrom": 14.863, "positions_angstrom": {"Sb": [[6.583, 9.904, 12.501], [11.376, 13.322, 13.69], [6.348, 6.293, 0.246], [5.537, 6.483, 3.961], [12.662, 7.755, 4.553], [5.626, 14.167, 3.987], [6.376, 4.039, 11.478], [9.8, 4.931, 10.762], [1.081, 5.249, 4.626], [4.02, 6.207, 7.794], [5.122, 2.976, 5.228], [8.213, 11.482, 4.92], [6.084, 10.054, 2.003], [14.03, 10.172, 12.223], [4.286, 10.028, 6.62], [1.309, 12.842, 4.823], [12.533, 9.849, 1.004], [3.081, 12.89, 0.945], [2.154, 1.455, 2.464], [14.501, 3.377, 9.982], [6.215, 1.911, 8.097], [4.092, 14.708, 7.83], [11.139, 5.216, 7.379], [2.206, 8.041, 10.749], [0.33, 1.457, 6.582], [8.005, 12.471, 9.577], [0.143, 9.392, 7.324], [1.807, 9.282, 3.025], [11.266, 1.523, 5.165], [10.679, 2.059, 0.634], [3.218, 9.364, 14.036], [10.086, 8.68, 9.072], [12.076, 13.268, 2.686], [6.797, 2.67, 0.476]], "Se": [[11.976, 6.021, 9.818], [8.115, 4.512, 14.004], [13.204, 2.639, 7.859], [6.512, 5.122, 6.003], [7.53, 12.723, 2.708], [4.293, 8.055, 1.565], [13.807, 12.427, 13.697], [1.343, 10.478, 0.661], [9.92, 7.487, 6.749], [9.122, 3.928, 8.461], [14.116, 6.257, 6.263], [10.232, 0.2, 3.146], [7.192, 9.126, 4.424], [12.575, 0.299, 0.3], [14.615, 8.537, 9.797], [5.218, 11.353, 14.353], [8.358, 10.369, 8.018], [2.863, 7.862, 5.911], [1.93, 5.888, 9.376], [4.713, 3.602, 9.42], [4.406, 0.366, 1.371], [14.706, 10.722, 4.139], [7.585, 5.814, 2.541], [0.889, 13.942, 2.164], [10.488, 11.99, 0.914], [7.126, 1.505, 4.123], [3.209, 0.486, 5.424]], "Te": [[7.987, 8.586, 14.744], [10.838, 6.172, 1.062], [1.896, 1.655, 9.803], [9.182, 0.34, 6.687], [0.136, 14.23, 9.833], [13.556, 1.109, 11.578], [10.898, 14.207, 8.609], [7.453, 0.958, 10.517], [4.868, 6.478, 12.145], [10.681, 0.956, 10.858], [6.114, 12.995, 6.758], [5.102, 14.435, 11.779], [3.839, 11.462, 3.664], [11.065, 11.086, 4.449], [0.982, 7.167, 13.295], [8.091, 7.199, 10.563], [2.873, 5.012, 13.569], [4.988, 8.817, 9.11], [2.375, 3.951, 6.739], [14.325, 7.47, 2.213], [11.742, 8.709, 13.463], [8.985, 11.286, 12.018], [8.523, 0.613, 14.34], [5.229, 11.946, 10.342], [2.014, 11.58, 7.669], [9.61, 3.868, 4.654], [13.604, 14.062, 5.684], [11.82, 5.099, 3.399], [1.186, 2.33, 14.721], [2.19, 11.245, 11.9], [12.778, 11.898, 10.326], [11.966, 3.527, 13.262], [14.545, 2.71, 4.062], [12.537, 10.827, 7.772], [10.439, 8.651, 2.516], [4.778, 2.486, 13.315], [2.363, 13.795, 13.048], [13.929, 4.101, 0.311], [3.971, 4.206, 2.867]]}}, "run_times": ["melt and quench on a learned NEP in LAMMPS, and an anneal on PET-MAD-S 1.6, 6 runs (100 atoms): 830 to 1,445 s each on 4 vCPUs (AMD EPYC, Intel Xeon).", "r²SCAN+rVV10 relaxation in VASP, 6 runs (100 atoms): 852 to 2,481 s each on 16 vCPUs (AMD EPYC, Intel Xeon).", "r²SCAN response to a field in VASP, with no result, 3 runs: 73 to 109 s each on 16 vCPUs (AMD EPYC, Intel Xeon).", "r²SCAN+rVV10 elastic constants in VASP, 6 runs (100 atoms): 946 to 1,851 s each on 16 vCPUs (AMD EPYC, Intel Xeon).", "HSE06 levels in VASP, 4 runs (100 atoms): 194 to 401 s each on 16 vCPUs (AMD EPYC, Intel Xeon).", "r²SCAN optical spectrum in VASP, 4 runs (100 atoms): 566 to 956 s each on 16 vCPUs (AMD EPYC).", "r²SCAN response to a field in VASP (100 atoms): 3,310 s on 16 vCPUs (AMD EPYC).", "r²SCAN+rVV10 force constants in VASP (100 atoms): 1,406 s on 16 vCPUs (AMD EPYC)."]}